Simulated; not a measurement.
{"formula": "Ba2YInTe5", "space_group": "Cmc2_1", "property": "second-order optical susceptibility", "method": {"name": "r²SCAN perturbation theory to third order, for the electrons at low frequency with the ions held, on the structure from r²SCAN+rVV10", "program": "The DFT code, with our own scripts for the figures over directions", "known_error": "In our tests on CdTe, ZnGeP₂, GaAs and ZnO, whose gaps in r²SCAN are under 1.5 eV, the largest entries were 1.2, 1.2, 1.35 and 3.2 times those measured with infrared light (ZnO's by Zu et al., arXiv:2304.14532), and a smaller entry was far rougher."}, "notes": ["The response has local fields but no excitons, and keeps r²SCAN's own gap, which is about 1.1 eV on its k-mesh, though a mesh can miss the band edges.", "d is half of χ⁽²⁾, in Voigt's notation with x, y and z along a, b and c. Symmetry, and Kleinman's at low frequency, gives the entries that aren't listed, and all change sign in the inverted crystal.", "A powder's d is Kurtz and Perry's root mean square over orientations, which ignores phase matching. The largest d is a size, without its sign.", "The values leave out spin–orbit coupling.", "The remaining notes are on the crystal's structure and ground state.", "Without spin–orbit coupling, a narrow gap in r²SCAN+rVV10 of a compound of Sb, Te, Hg or Tl can be too wide as well as too narrow.", "With spin–orbit coupling a gap in r²SCAN+rVV10 is usually too narrow, so it needn't be nearer the real one than the gap without."], "structure": {"cell": {"a": 4.545, "b": 20.228, "c": 14.189}, "sites": [["Ba", "4a", 0, 0.1191, 0], ["Ba", "4a", 0, 0.1304, 0.3663], ["Y", "4a", 0, 0.2088, 0.6642], ["In", "4a", 0, 0.444, 0.249], ["Te", "4a", 0, 0.049, 0.6316], ["Te", "4a", 0, 0.2922, 0.0207], ["Te", "4a", 0, 0.3097, 0.3174], ["Te", "4a", 0, 0.3563, 0.681], ["Te", "4a", 0, 0.4956, 0.921]], "relaxed_in": "r²SCAN+rVV10", "starting_structure": "a measured one from the Crystallography Open Database"}, "values": {"powder_d_pm_per_V": 42.9, "largest_d_with_pump_and_harmonic_polarised_alike_pm_per_V": 76.7, "light_polarised_for_that_d": "at θ = 55° from z and φ = 0° from x", "d_pm_per_V": {"d31": -67.3, "d32": 15.3, "d33": 5.31}, "refractive_indices_for_light_polarised": {"along a": 2.82, "along b": 2.653, "along c": 2.773}, "miller_ratio_pm_per_V": 0.152}, "ground_state": {"method": "r²SCAN+rVV10", "program": "dft", "energy_above_hull_meV_per_atom": 0, "magnetic_order": "none"}, "notes_on_the_results": {"notes": ["Miller's ratio is the powder's d over the cube of the mean linear susceptibility. The run bounds its own numerical error at 0.06 pm/V in an entry of d."]}, "run_times": {"this_property": ["r²SCAN DFPT Raman tensors and χ⁽²⁾ with their ground state (18 atoms, 50 k-points, 484-point k-mesh for the density and further k-points of its own for the field's response): 17 min on 32 vCPUs (Intel Xeon)."]}}